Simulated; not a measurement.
{"fragment": "B2", "formula": "B2", "face": "CoSi₂(111)", "about": "Part of a survey of atoms and small clusters of C, B, Si and P, some with N or O, which a precursor or co-reactant might leave in the thermal atomic layer deposition of CoSi2 on itself. The slab was cut from the crystal at rev-vdW-DF2's lattice (a = 5.349 Å), and is 10.7 Å thick, with its lowest 50% of atoms held and Si outermost. In rev-vdW-DF2 it had the lowest surface energy of 18 endings of 9 low-index faces that aren't polar, each in its smallest cell, at chemical potentials midway between those of the film's equilibria with its two neighbouring solids. In rev-vdW-DF2's tests of this slab with Cl, CO and an adatom, a finer k-mesh than the energies' moved an energy of adsorption by up to 0.02 eV (1.6%), a wider cell (where the site was the same) by 0.01 eV (1.2%), and more held layers by 0.09 eV (7.5%), where the percentages are of those energies' mean size.", "method": "Plane-wave PAW DFT. rev-vdW-DF2 made the structures and vibrations, from starts that learned potentials proposed, and r²SCAN+rVV10, optB88-vdW and RPBE are single points on those structures. optB88-vdW is close kin to rev-vdW-DF2, so their agreement shows little, and RPBE has no dispersion, so it binds large fragments too weakly. A star marks what is adsorbed. Each fragment is alone in its cell on a clean face, where a film that grows is crowded and rough. Energies are electronic, with no zero-point energy unless they say so. The slab is Co36Si72, with its lowest 54 atoms held, in a cell of 1.12 nm² by 25 Å, with a dipole correction. Its k-mesh is 2×2 shifted for structures and 3×3 shifted for energies, which are extrapolated from a Gaussian smearing of 0.2 eV. Each energy had a search for lower electronic states. rev-vdW-DF2's also tested for a magnet, and the other methods have spin only where it found one. Free molecules and solids were relaxed in rev-vdW-DF2 too, in cells and meshes of their own, and each method has one cutoff for them and the slab. Atoms count as bonded within 1.22 times the sum of their covalent radii plus 0.1 Å, and hollows of different stacking aren't told apart. Wavenumbers are with the slab held still, so by the reduced mass the stretch of a bond to one of its atoms is too low, by up to about half where that atom is much the lighter.", "search": "The learned potential PET-MAD relaxed 40 starts, which were made by docking it at random sites. It then tried 16 changes to the lowest. Another learned potential relaxed 48 more starts. DFT relaxed 3 of the proposed structures.", "known_errors": ["Against 9 binding energies of H, O and small molecules on Ru, Rh and Ir, derived from measurements, the mean absolute error was 0.33 eV (29% of the mean size) in rev-vdW-DF2, 0.49 (43%) in r²SCAN+rVV10, 0.33 (29%) in optB88-vdW and 0.29 (25%) in RPBE. In rev-vdW-DF2, all of them were too strong. RPBE's error is mostly that of NH₃ and two alkanes, which it binds too weakly or not at all. In rev-vdW-DF2, 7 differences between them of over 0.2 eV (0.61 on average) were 25% off, and 100% had the right sign. So rev-vdW-DF2 missed our pass mark (0.2 eV and 25%, with differences under 50% off and 85% right in sign). Trends between faces are barely tested. No measured case had a halogen, a precursor or a large ligand, or was on Mo or a compound.", "No measured case had B, Si, P, a bare cluster or a C–C scission, and the error in an energy of formation grows with each atom.", "A random 75 early fragments were searched again, about three times as hard and from another seed. In rev-vdW-DF2 that found a state over 0.1 eV lower (3% of a mean formation energy) in 6 of them, by at most 0.8 eV. The larger ones among them had had about 50 to 65 starts on PET-MAD, where later ones have 112."], "formation_energy_eV": {"reaction": "2 BH3(g) → B2* + 3 H2(g)", "rev-vdW-DF2": -1.19, "r²SCAN+rVV10": -1.46, "optB88-vdW": -0.85, "RPBE": -0.87, "range": "0.61 eV, 56% of their mean size (0.61 eV without RPBE)", "signs": "agree"}, "formation_energy_per_atom_eV": {"rev-vdW-DF2": -0.59, "r²SCAN+rVV10": -0.73, "optB88-vdW": -0.43, "RPBE": -0.43}, "in_rev-vdW-DF2": {"bonded": "B to 2 Co and 3 Si (×2)", "bonds_to_the_slab_Å": {"B1–Si(s)": [1.92, 2.23, 2.27], "B1–Co(s)": [1.99, 2.28], "B2–Si(s)": [1.92, 2.23, 2.27], "B2–Co(s)": [1.99, 2.28]}, "own_bonds_Å": {"B1–B2": 1.61}, "bader_charge_e": -1.66, "bader_charges_e": {"B1": -0.83, "B2": -0.83}, "work_function_eV": {"clean": 5.15, "with_it": 4.91}, "d_band_centre_of_the_bonded_atoms_when_clean_eV": -1.26, "largest_move_of_a_slab_atom_Å": 0.45, "wavenumbers_cm-1": "319 371 452 455 631 1104", "poses_and_their_eV_above_it_on_the_structures_mesh": [["B to 2 Co and 3 Si (×2)", 0.0], ["B to 1 Co and 3 Si; B to 2 Co and 3 Si", 1.83]], "structure_Å": "B1 0.00 0.00 0.53; B2 1.61 0.00 0.53; Si(s) 0.80 -0.13 -1.55; Co(s) -1.16 -1.09 -0.66; Co(s) 0.81 1.91 -0.43; Si(s) 0.80 -2.07 0.11; Si(s) -1.44 1.23 0.20; Co(s) 2.76 -1.09 -0.66; Si(s) 3.05 1.23 0.21"}, "run_times": ["a search for a fragment's poses with the learned potential PET-MAD (110 atoms): 380 s on 16 vCPUs (Intel Xeon).", "relaxations with a learned potential, and not DFT (110 atoms): 6 s on one shared H100.", "rev-vdW-DF2 relaxation of a slab, 4 runs (108 to 110 atoms): 32 to 168 s each on 16 vCPUs (AMD EPYC, Intel Xeon).", "rev-vdW-DF2 single point on a slab, with a search for lower electronic states, 3 runs (108 to 110 atoms): 21 to 369 s each on 16 vCPUs (AMD EPYC).", "r²SCAN+rVV10 single point on a slab, with a search for lower electronic states, 2 runs (108 to 110 atoms): 135 to 178 s each on 16 vCPUs (AMD EPYC).", "optB88-vdW single point on a slab, with a search for lower electronic states, 2 runs (108 to 110 atoms): 38 to 102 s each on 16 vCPUs (AMD EPYC, Intel Xeon).", "RPBE single point on a slab, with a search for lower electronic states, 2 runs (108 to 110 atoms): 31 to 33 s each on 16 vCPUs (AMD EPYC).", "rev-vdW-DF2 force constants of an adsorbate by finite differences in the DFT code (110 atoms): 192 s on 16 vCPUs (AMD EPYC)."]}